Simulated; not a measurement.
{"title": "On chlorinated monoclinic HfO₂(-111), with 9.2 Cl per nm², one Hf atom takes 3 tfac in exchange for the surface's halide", "sort": "ligand exchange", "process": "A model of a step in thermal atomic layer etching. Materials and reagents are varied systematically, so this pair needn't be a known or workable etch.", "surface": "chlorinated monoclinic HfO₂(-111), with 9.2 Cl per nm². The reacting atom is one of the top Hf atoms, chosen for its bonds to Cl. As prepared it has 4 O and 3 Cl as neighbours, of which no Cl is terminal. But the starting surface here is a rebuilt form that a search found, 0.76 eV below the prepared one in r²SCAN+rVV10, in which the Hf atom has already come out onto the surface, 3.2 Å from its site, and has 5 Cl and 1 O as neighbours. Some O and Cl have also changed sites.", "notation": "Each energy is that of its equation's right side less the left, so it's negative where energy is released. What isn't in square brackets is a gas. tfac is trifluoroacetylacetonate.", "series": [{"series": "On chlorinated monoclinic HfO₂(-111), with 9.2 Cl per nm², one Hf atom takes 3 of an anionic ligand in exchange for the surface's halide", "what_changes": "the ligand", "here": "tfac"}, {"series": "On chlorinated monoclinic HfO₂(-111), with 9.2 Cl per nm², one Hf atom takes one tfac after another", "what_changes": "their number", "here": 3}], "method": {"slab": "The slab was cut from the bulk crystal, with 3 trilayers, of which the lowest is held. Some of the top layer's O were each exchanged for two Cl, at places that were sought with the learned potential PET-MAD and ranked in r²SCAN+rVV10. Its back has the same ending, which is held too. For this record DFT relaxed all but the 42 held atoms of the slab's 120 (Hf₃₆O₆₀Cl₂₄), in a periodic cell of 11.87 by 12.09 Å at 114° (1.31 nm²) that is 30 Å high.", "dft": "Plane-wave PAW DFT in our DFT code, with a cutoff of 570 eV (around which the plane waves fade out), the Γ point alone, Gaussian smearing of 0.02 eV and a dipole correction. Each gas is one molecule in a box, at the same cutoff. Structures were converged on r²SCAN+rVV10's own forces, to 0.03 eV/Å unless a doubt says otherwise, by our optimiser, in which a learned potential only chooses the next point. Each energy is then a single point with a search for lower electronic states, magnetic ones included. The values in HSE06-D3(BJ), rev-vdW-DF2, RPBE and ωB97M-V are such single points on r²SCAN+rVV10's structures, and not those methods' own minima or saddles. RPBE has no dispersion term, so can put a state that dispersion binds, as it does a large adsorbed molecule, far too high.", "search": "Each changed surface was searched with the potential PET-MAD-S 1.6, learned from r²SCAN without spin, with D3(BJ) added, in 288 to 672 relaxations from random starts, short hot dynamics, ligands placed anew and hops of anions. Only forms in which every ligand is whole and bonded to the reacting atom, and no other metal atom has moved by over 1.6 Å, were counted. Those counts include a deeper search, from new starts and with more moves of anions, for the starting surface, the surface with 2 tfac on its Hf atom and 2 Cl fewer, the surface with 3 tfac on its Hf atom and 3 Cl fewer and the surface without its Hf atom and 4 Cl. The prepared surface stays the start unless DFT puts another form over 0.1 eV lower. The vacancy was also searched without the limit on moves, which gained 0.1 eV at most. More starts were then made from these states' forms and their relatives' (with other ligands, or more or fewer, on this slab or a like one), and most were first relaxed and ranked with a second learned potential. Such a start led DFT to the given form of [the starting surface]. This record's counts and times leave out that ranking, and the starts that weren't kept. Molecules' shapes and spins were searched with the learned potential OrbMol-v2. DFT relaxed the lowest one or few of each, and its own lowest is given. A lower form may exist."}, "known_errors": ["This sort missed our check against the temperatures at which chlorosilanes and TiCl₄ begin to etch fluoride powders, which tests only an order. Over 17 cases, the energy of an atom's whole removal from one flat face in r²SCAN+rVV10 put 28 of 38 like pairs (74%) in the measured order, where the mark was 75% and chance gives 50%. Those cases rest on seven slabs, and no other ligand or sort of surface was tested.", "A search with twice the effort and another seed led DFT to a form of one of the changed surfaces over 0.1 eV lower in 11 of 46 repeated cases (by up to 1.33 eV). Those repeats were made without any deeper search. On halides, slabs with 1.5 to 2.1 times the atoms changed 12 cases' energies by 0.076 eV on average (2.1% of their mean size), and by at most 0.22. VASP, on the same structures and where it found the same total moments, changed 26 cases' energies by 0.035 eV on average (1.3% of their mean size), and by at most 0.18. A finer k-mesh changed 24 cases' energies by 0.007 eV on average (0.2% of their mean size), and by at most 0.08.", "With two or more ligands on the atom, one search alone can miss a far lower form. ", "Molecules and crystals passed our check of the changes between like cases, against measured or tabulated enthalpies, which include the vibrations that these energies lack. r²SCAN+rVV10's mean errors, with their shares of the enthalpies' mean size, were 0.17 eV (5%) for 19 sublimations of halides, 0.10 eV (9%) for 13 gaseous dimers and adducts, 0.31 eV (33%) for 9 gas reactions that each exchange two to four F for Cl (half of it from InF₃ alone) and 0.33 eV (35%) for 4 reactions that form gaseous acetylacetonates. In the first two groups its values mostly lie above the enthalpies. On r²SCAN+rVV10's structures the four shares were 4, 8, 50 and 52% in HSE06-D3(BJ); 11, 10, 39 and 46% in rev-vdW-DF2; 43, 42, 41 and 53% in RPBE; 4, 5, 35 and 24% in ωB97M-V.", "Energies are electronic ones, extrapolated to no smearing, with no zero-point, thermal or entropy terms and no spin–orbit coupling. They hold for this slab and coverage, and the slab's size wasn't varied for this case.", "These are differences between minima. No barrier was calculated, nor any decomposition of the ligands, and each gas is the one written molecule, though some would condense or form larger ones."], "doubts": ["Its Cl are crowded, as close as about 3 Å, so taking one off also releases strain.", "Some of these results are doubtful; see the notes after them."], "values": [{"quantity": "energy to take up the last ligand from its acid", "definition": "[the surface with 2 tfac on its Hf atom and 2 Cl fewer] + Htfac → [the surface with 3 tfac on its Hf atom and 3 Cl fewer] + HCl", "eV": {"r²SCAN+rVV10": -0.17, "HSE06-D3(BJ)": 0.14, "rev-vdW-DF2": 0.11, "RPBE": 1.68, "ωB97M-V": -0.21}, "agreement": "The 4 methods with dispersion disagree on the sign, and span 0.35 eV, at least twice the size of r²SCAN+rVV10's value. RPBE, without dispersion, has the opposite sign to r²SCAN+rVV10."}, {"quantity": "energy for the atom to leave with its ligands", "definition": "[the surface with 3 tfac on its Hf atom and 3 Cl fewer] → [the surface without its Hf atom and 4 Cl] + HfCl(tfac)₃", "eV": {"r²SCAN+rVV10": 2.12, "HSE06-D3(BJ)": 2.14, "rev-vdW-DF2": 1.39, "RPBE": -2.86, "ωB97M-V": 2.43}, "agreement": "The 4 methods with dispersion agree on the sign, and span 1.04 eV, or 49% of r²SCAN+rVV10's value. RPBE, without dispersion, has the opposite sign to r²SCAN+rVV10."}, {"quantity": "energy for the atom to leave as its plain halide", "definition": "[the starting surface] → [the surface without its Hf atom and 4 Cl] + HfCl₄", "eV": {"r²SCAN+rVV10": 2.27, "HSE06-D3(BJ)": 2.53, "rev-vdW-DF2": 1.85, "RPBE": 0.02, "ωB97M-V": 2.51}, "agreement": "The 4 methods with dispersion agree on the sign, and span 0.68 eV, or 30% of r²SCAN+rVV10's value."}, {"quantity": "energy of the whole removal from this site", "definition": "[the starting surface] + 3 Htfac → [the surface without its Hf atom and 4 Cl] + HfCl(tfac)₃ + 3 HCl", "eV": {"r²SCAN+rVV10": 1.31, "HSE06-D3(BJ)": 1.8, "rev-vdW-DF2": 1.14, "RPBE": 0.3, "ωB97M-V": 1.24}, "agreement": "The 4 methods with dispersion agree on the sign, and span 0.66 eV, or 50% of r²SCAN+rVV10's value. RPBE, without dispersion, has the same sign as r²SCAN+rVV10."}], "notes": ["With 2 tfac, 1 of the surface's own O has changed site. That state's energy includes this, on which the methods can differ much.", "With 2 tfac, the Hf atom has moved 2.0 Å from its place in the rebuilt surface.", "With 3 tfac, 1 of the surface's own O has changed site. That state's energy includes this, on which the methods can differ much.", "With 3 tfac, the Hf atom has moved 2.1 Å from its place in the rebuilt surface.", "Around the vacancy, 1 of the surface's own O has changed site. That state's energy includes this, on which the methods can differ much."], "states": {"about": "All of these are r²SCAN+rVV10's, unless a key names another method. An atom's number is its place in the cell, and a bonded neighbour is any atom within about 1.3 times the sum of the covalent radii. A slab's gap and edges are those of the whole thin slab at its k-points, surface states and underside included, so they aren't the material's own. Where a molecule has no bound empty level, its LUMO is a state of its box. The dipole is the whole cell's, and is positive where its positive end is on top. Numbers differ from state to state. Positions are those of the reacting atom, its ligands and their bonded neighbours, or of the atoms around a vacancy, with the vacuum along +z.", "each": [{"state": "the starting surface", "formula": "Hf₃₆O₆₀Cl₂₄", "other_starts_relaxed_by_dft_lie_higher_by_eV": [0.72, 0.72, 0.75, 0.76], "bonded_neighbours_Å": {"Hf107": "O104 2.06, Cl109 2.29, Cl110 2.34, Cl120 2.50, Cl114 2.52, Cl116 2.86"}, "bonds_that_tie_it_to_the_surface_Å": {"Hf107": [2.06, 2.5, 2.52, 2.86]}, "bader_charges_e": {"Hf107": 2.5}, "gap_eV": {"r²SCAN+rVV10": 3.55, "HSE06-D3(BJ)": 4.51}, "band_edges_from_the_vacuum_eV": {"r²SCAN+rVV10": {"highest_filled": -7.9, "lowest_empty": -4.36}, "HSE06-D3(BJ)": {"highest_filled": -8.5, "lowest_empty": -4.0}}, "dipole_e_Å": -0.1, "positions_Å": "O104 6.71 9.08 15.71; Hf107 6.29 8.54 17.65; Cl109 7.94 8.76 19.23; Cl110 4.61 7.65 19.00; Cl114 7.03 6.25 16.92; Cl116 3.93 8.69 16.04; Cl120 5.54 10.93 17.63"}, {"state": "the surface with 2 tfac on its Hf atom and 2 Cl fewer", "formula": "Hf₃₆C₁₀H₈O₆₄Cl₂₂F₆", "other_starts_relaxed_by_dft_lie_higher_by_eV": [0.0, 0.11, 2.38, 2.44, 2.52, 2.55], "bonded_neighbours_Å": {"Hf107": "O119 2.05, O104 2.07, O133 2.11, O128 2.12, O142 2.14, Cl118 2.52, Cl109 2.82"}, "bonds_that_tie_it_to_the_surface_Å": {"Hf107": [2.07, 2.52, 2.82]}, "ligands'_bonds_to_metal_atoms_Å": ["tfac: O119–Hf107 2.05, O128–Hf107 2.12", "tfac: O133–Hf107 2.11, O142–Hf107 2.14"], "rise_from_its_starting_place_Å": 0.08, "bader_charges_e": {"Hf107": 2.72, "O119": -1.22, "O128": -1.24, "O133": -1.24, "O142": -1.24, "sum over the ligands": -1.31}, "gap_eV": {"r²SCAN+rVV10": 2.86, "HSE06-D3(BJ)": 3.79}, "dipole_e_Å": 0.87}, {"state": "the surface with 3 tfac on its Hf atom and 3 Cl fewer", "formula": "Hf₃₆C₁₅H₁₂O₆₆Cl₂₁F₉", "other_starts_relaxed_by_dft_lie_higher_by_eV": [0.25, 0.27, 1.86, 2.03, 2.1, 2.32], "bonded_neighbours_Å": {"Hf107": "O118 2.05, O104 2.05, O127 2.12, O132 2.14, O141 2.14, O155 2.17, Cl109 2.78"}, "bonds_that_tie_it_to_the_surface_Å": {"Hf107": [2.05, 2.78]}, "ligands'_bonds_to_metal_atoms_Å": ["tfac: O118–Hf107 2.05, O127–Hf107 2.12", "tfac: O132–Hf107 2.14, O141–Hf107 2.14", "tfac: O146–Hf96 2.07, O155–Hf101 2.65, O155–Hf107 2.17"], "rise_from_its_starting_place_Å": 0.06, "bader_charges_e": {"Hf107": 2.75, "O118": -1.23, "O127": -1.24, "O132": -1.24, "O141": -1.25, "O146": -1.27, "O155": -1.29, "sum over the ligands": -2.03}, "gap_eV": {"r²SCAN+rVV10": 2.54, "HSE06-D3(BJ)": 3.41}, "band_edges_from_the_vacuum_eV": {"r²SCAN+rVV10": {"highest_filled": -6.15, "lowest_empty": -3.62}, "HSE06-D3(BJ)": {"highest_filled": -6.68, "lowest_empty": -3.27}}, "dipole_e_Å": 1.13, "positions_Å": "Hf96 2.67 12.99 14.67; Hf101 5.12 10.71 14.92; O104 3.81 9.15 15.74; Hf107 4.23 8.72 17.71; Cl109 6.51 8.79 16.12; O118 3.19 9.43 19.32; C119 2.22 8.90 20.00; C120 2.00 9.61 21.33; F121 1.03 9.04 22.05; F122 1.67 10.89 21.13; F123 3.13 9.58 22.05; C124 1.50 7.79 19.66; C125 1.73 7.08 18.45; C126 1.21 5.70 18.33; O127 2.45 7.57 17.53; H128 0.77 7.41 20.35; H129 2.05 5.04 18.58; H130 0.90 5.47 17.31; H131 0.38 5.51 19.00; O132 4.44 6.89 18.79; C133 5.16 6.49 19.76; C134 4.54 5.32 20.53; F135 4.07 4.37 19.71; F136 5.38 4.76 21.40; F137 3.49 5.80 21.23; C138 6.34 7.04 20.18; C139 6.77 8.26 19.61; C140 8.14 8.78 19.87; O141 6.01 8.95 18.86; H142 6.94 6.55 20.93; H143 8.76 8.47 19.02; H144 8.57 8.36 20.78; H145 8.15 9.87 19.89; O146 2.50 12.72 16.71; C147 2.46 12.80 17.96; C148 1.27 13.58 18.55; F149 0.41 13.94 17.58; F150 0.59 12.83 19.43; F151 1.69 14.68 19.18; C152 3.42 12.38 18.86; C153 4.58 11.68 18.51; C154 5.80 11.83 19.34; O155 4.59 10.85 17.51; H156 3.37 12.80 19.86; H157 5.74 11.12 20.18; H158 5.87 12.84 19.75; H159 6.69 11.59 18.76"}, {"state": "Htfac", "formula": "C₅H₅O₂F₃", "bonded_neighbours_Å": {"H1": "O11 1.02"}, "bader_charges_e": {"H1": 0.65, "O11": -1.19}}, {"state": "HCl", "formula": "HCl", "bonded_neighbours_Å": {"H1": "Cl2 1.28"}, "bader_charges_e": {"H1": 0.29, "Cl2": -0.29}}, {"state": "the surface without its Hf atom and 4 Cl", "formula": "Hf₃₅O₆₀Cl₂₀", "other_starts_relaxed_by_dft_lie_higher_by_eV": [0.0, 0.34, 0.34, 0.5], "bonded_neighbours_Å": {"Cl115": "Hf94 2.48, Hf101 2.60", "O104": "Hf88 1.93, Hf101 1.98", "Hf101": "O104 1.98, O98 1.98, O77 2.00, O93 2.15, O87 2.29, Cl115 2.60", "Hf94": "O99 2.06, O85 2.11, O82 2.12, O93 2.16, O73 2.22, Cl115 2.48, Cl111 2.68", "Cl108": "Hf59 2.53, Hf89 2.55", "Cl109": "Hf95 2.54, Hf100 2.62", "Hf89": "O105 2.04, O80 2.05, O85 2.20, O83 2.25, O71 2.34, Cl114 2.38, Cl108 2.55", "Hf88": "O104 1.93, O84 2.08, O92 2.14, O79 2.20, O72 2.24, O87 2.26, Cl113 2.69"}, "gap_eV": {"r²SCAN+rVV10": 3.48, "HSE06-D3(BJ)": 4.45}, "dipole_e_Å": 0.34, "positions_Å": "Hf88 2.24 9.04 14.48; Hf89 7.80 5.41 14.71; Hf94 8.46 9.37 14.71; Hf101 5.12 10.62 14.81; O104 3.85 9.27 15.52; Cl108 5.81 6.82 13.96; Cl109 3.71 5.14 16.27; Cl115 6.57 9.03 16.29"}, {"state": "HfCl(tfac)₃", "formula": "HfC₁₅H₁₂O₆ClF₉", "other_starts_relaxed_by_dft_lie_higher_by_eV": [0.05], "bonded_neighbours_Å": {"Hf1": "O26 2.12, O3 2.13, O40 2.14, O12 2.14, O17 2.15, O31 2.16, Cl2 2.40"}, "bader_charges_e": {"Hf1": 2.74, "Cl2": -0.68, "O3": -1.22, "O12": -1.24, "O17": -1.22, "O26": -1.23, "O31": -1.24, "O40": -1.23}, "homo_lumo_gap_eV": {"r²SCAN+rVV10": 3.35, "HSE06-D3(BJ)": 4.19}, "positions_Å": "Hf1 9.68 9.68 11.67; Cl2 7.68 8.35 11.63; O3 9.42 10.93 13.38; C4 9.29 10.72 14.62; C5 8.91 11.98 15.40; F6 9.86 12.91 15.26; F7 8.75 11.74 16.71; F8 7.76 12.49 14.93; C9 9.46 9.52 15.28; C10 9.91 8.39 14.58; C11 10.12 7.09 15.28; O12 10.16 8.41 13.34; H13 9.29 9.47 16.34; H14 9.37 6.38 14.92; H15 10.04 7.18 16.36; H16 11.10 6.68 15.00; O17 11.20 11.16 11.31; C18 12.22 11.10 10.55; C19 12.82 12.48 10.26; F20 11.92 13.25 9.63; F21 13.16 13.09 11.40; F22 13.92 12.41 9.49; C23 12.80 9.97 10.01; C24 12.33 8.68 10.33; C25 12.98 7.47 9.76; O26 11.34 8.48 11.11; H27 13.66 10.07 9.37; H28 12.35 7.10 8.96; H29 13.04 6.69 10.52; H30 13.97 7.69 9.36; O31 9.66 9.50 9.52; C32 8.93 10.01 8.62; C33 9.20 9.41 7.24; F34 10.48 9.61 6.89; F35 8.43 9.95 6.28; F36 8.98 8.09 7.25; C37 8.00 11.02 8.77; C38 7.80 11.63 10.02; C39 6.82 12.75 10.16; O40 8.42 11.29 11.06; H41 7.44 11.36 7.91; H42 6.40 13.07 9.21; H43 7.30 13.59 10.66; H44 6.01 12.42 10.82"}, {"state": "HfCl₄", "formula": "HfCl₄", "bonded_neighbours_Å": {"Hf1": "Cl5 2.30, Cl4 2.30, Cl2 2.30, Cl3 2.30"}, "bader_charges_e": {"Hf1": 2.39, "Cl5": -0.6}}]}, "notes_on_the_results": {"doubts": ["In the surface with 3 tfac on its Hf atom and 3 Cl fewer the ligands come within 2.7 Å of their periodic images, so its energy is that of a crowded layer."]}, "run_times": ["r²SCAN+rVV10 relaxation in our DFT code, with the learned potential PET-MAD choosing the steps, 31 runs (115 to 159 atoms): 49 to 1,072 s each on 16 vCPUs (AMD EPYC, AMD EPYC 9755, Intel Xeon).", "r²SCAN+rVV10 single point in our DFT code, with a search for lower electronic states, 31 runs (115 to 159 atoms): 109 to 1,725 s each on 16 vCPUs (AMD EPYC, AMD EPYC 9755, Intel Xeon, Intel Xeon 6975P-C).", "search for low forms with the learned potential PET-MAD and D3(BJ), 8 runs (115 to 159 atoms): 1,034 to 4,968 s each on 16 vCPUs (AMD EPYC, Intel Xeon).", "search for low forms with the learned potential PET-MAD and D3(BJ), 3 runs (115 to 120 atoms): 1,703 to 2,134 s each on 32 vCPUs (AMD EPYC, Intel Xeon).", "rev-vdW-DF2 single point in our DFT code, with a search for lower electronic states, 5 runs (115 to 159 atoms): 59 to 327 s each on 16 vCPUs (AMD EPYC, AMD EPYC 9755, Intel Xeon).", "RPBE single point in our DFT code, with a search for lower electronic states, 5 runs (115 to 159 atoms): 42 to 221 s each on 16 vCPUs (AMD EPYC, AMD EPYC 9755, Intel Xeon).", "HSE06-D3(BJ) single point in our DFT code, with a search for lower electronic states, 2 runs (120 to 146 atoms): 22 to 27 s each on one H100.", "ωB97M-V single point in our DFT code, with a search for lower electronic states, 3 runs (120 to 159 atoms): 73 to 84 s each on one H100.", "HSE06-D3(BJ) single point in our DFT code, with a search for lower electronic states, 2 runs (115 to 159 atoms): 547 to 1,623 s each on 16 vCPUs (AMD EPYC, AMD EPYC 9755).", "search for a molecule's low forms with the learned potential OrbMol-v2, 4 runs (2 to 44 atoms): 9 to 580 s each on 8 vCPUs (AMD EPYC, Intel Xeon).", "r²SCAN+rVV10 relaxation of a molecule in our DFT code, with the learned potential OrbMol-v2 choosing the steps, 5 runs (2 to 44 atoms): 13 to 248 s each on 16 vCPUs (AMD EPYC, Intel Xeon).", "r²SCAN+rVV10 single point of a molecule in our DFT code, with a search for lower electronic states, 3 runs (15 to 44 atoms): 43 to 291 s each on 16 vCPUs (AMD EPYC, Intel Xeon, Intel Xeon 6975P-C).", "rev-vdW-DF2 single point of a molecule in our DFT code, with a search for lower electronic states, 2 runs (15 to 44 atoms): 20 to 179 s each on 16 vCPUs (AMD EPYC, Intel Xeon).", "RPBE single point of a molecule in our DFT code, with a search for lower electronic states, 2 runs (15 to 44 atoms): 10 to 90 s each on 16 vCPUs (AMD EPYC, Intel Xeon).", "HSE06-D3(BJ) single point of a molecule in our DFT code, with a search for lower electronic states (15 atoms): 19 s on one H200.", "ωB97M-V single point of a molecule in our DFT code, with a search for lower electronic states, 2 runs (5 to 15 atoms): 16 to 22 s each on one H200.", "r²SCAN+rVV10 single point of a molecule in our DFT code, with a search for lower electronic states, 2 runs (2 to 5 atoms): 37 to 41 s each on 8 vCPUs (AMD EPYC).", "rev-vdW-DF2 single point of a molecule in our DFT code, with a search for lower electronic states, 2 runs (2 to 5 atoms): 21 to 23 s each on 8 vCPUs (AMD EPYC).", "RPBE single point of a molecule in our DFT code, with a search for lower electronic states, 2 runs (2 to 5 atoms): 9 to 12 s each on 8 vCPUs (AMD EPYC).", "HSE06-D3(BJ) single point of a molecule in our DFT code, with a search for lower electronic states (2 atoms): 17 s on 8 vCPUs (AMD EPYC).", "ωB97M-V single point of a molecule in our DFT code, with a search for lower electronic states (2 atoms): 60 s on 8 vCPUs (AMD EPYC).", "HSE06-D3(BJ) single point in our DFT code, with a search for lower electronic states (115 atoms): 23 s on one H200.", "ωB97M-V single point in our DFT code, with a search for lower electronic states (115 atoms): 60 s on one H200.", "HSE06-D3(BJ) single point of a molecule in our DFT code, with a search for lower electronic states, 2 runs (5 to 44 atoms): 12 to 18 s each on one H100.", "ωB97M-V single point of a molecule in our DFT code, with a search for lower electronic states (44 atoms): 53 s on one H100.", "ωB97M-V single point in our DFT code, with a search for lower electronic states (115 atoms): 2,744 s on 16 vCPUs (AMD EPYC)."]}